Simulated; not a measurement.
{"formula": "BiSeI", "space_group": "Pnma", "property": "Seebeck coefficient against doping and temperature", "of": {"carriers": "holes"}, "method": {"name": "Boltzmann equation at a constant relaxation time, on HSE06's bands with spin–orbit coupling, as our own script fitted them to its levels and r²SCAN's", "program": "The DFT code and BoltzTraP2 26.3.1", "known_error": "In our only tests with gaps over 1 eV in r²SCAN, on three oxides and TiCoSb, whose gaps reach 2.2 eV, it fell short of all 14 measured coefficients, typically by a third. Our checks add no k-points between the lines that a note describes, so a value can occasionally be off by several times what they show, above all where many bands cross near an edge, as in a supercell."}, "notes": ["Each mass is that of one parabolic band with as many holes and the same conductivity or Seebeck coefficient.", "The values without an axis are for grains of all orientations side by side.", "While one sign of carrier conducts, the coefficient depends on how the relaxation time changes with energy, and not on its length. The second set of values has scattering in proportion to the density of states, which in doped crystals missed measurements by more, nearly always falling short, and sometimes had the wrong sign.", "Doping only moves the Fermi level in the static crystal's bands, which is crude at 10²¹ per cm³. Phonon drag and polarons are left out, and whether the crystal can be so doped or so heated isn't calculated.", "The remaining notes are on the crystal's structure and ground state.", "Without spin–orbit coupling, the gap in r²SCAN+rVV10 of a compound of Pb, Bi or Po can be far wider than the real one, as it is in PbTe and Bi₂Te₃.", "With spin–orbit coupling a gap in r²SCAN+rVV10 is usually too narrow, so it needn't be nearer the real one than the gap without."], "caution": "Some of these results are doubtful; see the notes after them.", "values": {"net_doping_per_cm3": [1e+18, 1e+19, 1e+20, 1e+21], "seebeck_coefficient_microvolt_per_K": {"300 K": [602, 404, 216, 73], "600 K": [701, 502, 307, 132], "900 K": [739, 557, 360, 174]}, "seebeck_coefficient_with_scattering_by_density_of_states_microvolt_per_K": {"300 K": [525, 328, 147, 30], "600 K": [634, 436, 242, 82], "900 K": [651, 497, 301, 123]}, "seebeck_coefficient_by_axis_microvolt_per_K": {"a": {"300 K": [632, 433, 233, 58], "600 K": [696, 498, 300, 115], "900 K": [739, 549, 351, 165]}, "b": {"300 K": [603, 406, 218, 87], "600 K": [714, 516, 322, 150], "900 K": [743, 571, 374, 186]}, "c": {"300 K": [585, 388, 202, 67], "600 K": [686, 488, 293, 118], "900 K": [733, 543, 346, 162]}}, "conductivity_over_relaxation_time_1e18_per_ohm_m_s": {"300 K": [0.026, 0.26, 2.4, 16], "600 K": [0.018, 0.18, 1.7, 14], "900 K": [0.014, 0.14, 1.4, 12]}, "conductivity_over_relaxation_time_by_axis_1e18_per_ohm_m_s": {"a": {"300 K": [0.016, 0.16, 1.6, 11], "600 K": [0.012, 0.12, 1.1, 8.7], "900 K": [0.0089, 0.088, 0.87, 7.2]}, "b": {"300 K": [0.032, 0.32, 2.9, 20], "600 K": [0.023, 0.23, 2.2, 19], "900 K": [0.019, 0.19, 1.9, 17]}, "c": {"300 K": [0.031, 0.31, 2.7, 16], "600 K": [0.019, 0.19, 1.8, 13], "900 K": [0.014, 0.14, 1.3, 11]}}, "undoped_seebeck_coefficient_microvolt_per_K": {"600 K": -404, "900 K": -325}, "undoped_seebeck_coefficient_with_scattering_by_density_of_states_microvolt_per_K": {"600 K": -808, "900 K": -642}, "undoped_seebeck_coefficient_by_axis_microvolt_per_K": {"a": {"600 K": null, "900 K": null}, "b": {"600 K": -688, "900 K": -492}, "c": {"600 K": null, "900 K": -39}}, "undoped_conductivity_over_relaxation_time_1e18_per_ohm_m_s": {"600 K": 2e-05, "900 K": 0.0028}, "undoped_conductivity_over_relaxation_time_by_axis_1e18_per_ohm_m_s": {"a": {"600 K": 8.5e-06, "900 K": 0.0011}, "b": {"600 K": 3.8e-05, "900 K": 0.0055}, "c": {"600 K": 1.4e-05, "900 K": 0.0018}}, "undoped_carriers_of_each_sign_per_cm3": {"600 K": 380000000000000.0, "900 K": 6.2e+16}, "fermi_level_below_the_valence_band_top_eV": {"300 K": [-0.12, -0.06, 0.01, 0.11], "600 K": [-0.3, -0.18, -0.06, 0.09], "900 K": [-0.51, -0.33, -0.15, 0.05]}, "conductivity_mass_in_electron_masses": {"300 K": [1.1, 1.1, 1.2, 1.8], "600 K": [1.6, 1.6, 1.6, 2.1], "900 K": [2.0, 2.0, 2.1, 2.4]}, "seebeck_mass_in_electron_masses": {"300 K": [2.3, 2.3, 2.4, 2.5], "600 K": [2.5, 2.5, 2.5, 2.6], "900 K": [2.5, 2.5, 2.5, 2.6]}, "highest_power_factor_over_relaxation_time_1e10_W_per_m_K2_s": {"300 K": 12, "600 K": 25, "900 K": 36}, "doping_at_that_power_factor_per_cm3": {"300 K": 2e+20, "600 K": 6e+20, "900 K": 1e+21}, "seebeck_coefficient_at_that_power_factor_microvolt_per_K": {"300 K": 162, "600 K": 166, "900 K": 174}, "gap_of_these_bands_eV": 1.39}, "structure": {"cell": {"a": 8.795, "b": 4.226, "c": 10.663}, "sites": [["Bi", "4c", 0.1256, 0.25, 0.1285], ["Se", "4c", 0.3313, 0.25, 0.4511], ["I", "4c", 0.0152, 0.25, 0.6735]], "relaxed_in": "r²SCAN+rVV10", "starting_structure": "a measured one from the Crystallography Open Database"}, "ground_state": {"method": "r²SCAN+rVV10", "program": "dft", "energy_above_hull_meV_per_atom": 0, "magnetic_order": "none"}, "notes_on_the_results": {"notes": ["The bands are r²SCAN's, corrected by a fit to HSE06's own levels at 36 k-points. Near the edges the fit misses a point that is left out of it by about 4 meV, on average.", "The bands have a gap of 1.39 eV, against a gap of 1.11 eV in r²SCAN with spin–orbit coupling.", "Within 0.3 eV of their top, the valence bands have maxima at a point near k = (0.02, 0, 0.44) (2 valleys), at a point near k = (0, 0.21, 0) (2 valleys, 0.09 eV lower) and at the zone-boundary point k = (0.5, 0, 0.5) (one valley, shared by 2 bands, 0.20 eV lower). Here k is in the reciprocal axes of the conventional cell. Valleys with a barrier of under 15 meV between them count as one. Where two bands cross, the interpolation can make the crossing look like a valley.", "The sums count the calculated bands' states within 1.2 eV of the band edges, with BoltzTraP2's limit on the Fermi function's argument (fd._FD_XMAX) set to 60. For the second set, our script finds the mean squared velocity at each energy in bins of 0.005 meV, on up to eight randomly shifted k-meshes.", "BoltzTraP2 interpolated the bands from 623 k-points that symmetry leaves distinct, and misses further points near the edges by about 1 meV. The crystal's lattice planes lie up to 10.7 Å apart, so each k-point near a band edge was put on a line of 12 across the zone, at right angles to those planes. As a check, the sums were repeated with lines of half as many, and with a Fourier series that is smoother from one line to the next, each time with other random shifts. That changes the given tables of Seebeck coefficients and conductivities by 5% or less, with a coefficient's size taken as at least 86 μV/K and at most 500. Any that it changes by over 5%, or doesn't give, is null, as is an axis's coefficient wherever its conductivity is. So is any mass or power factor that rests on one, or itself changes by over 10%, or whose best doping isn't settled.", "The undoped crystal's own electrons and holes change the coefficient by 10 μV/K or more up to 10¹⁸ per cm³ at 900 K, and the second set's often at heavier doping and lower temperature too. Those values hang on the gap, and on giving electrons and holes the same relaxation time.", "The undoped values hang on the gap, and the coefficient above all on the assumption that electrons and holes have the same relaxation time. At 600 and 900 K they hold only for a perfect crystal, since a real one's defects can outnumber so few carriers. At 300 K so few carriers cross the gap that they aren't given.", "The highest power factor is sought among the dopings of 10¹⁷ to 10²¹ per cm³ that give the coefficient the carriers' own sign, and leave the Fermi level within 0.5 eV of the gap. At 900 K it is still rising at one of those limits."]}, "run_times": {"this_property": ["r²SCAN single point, 2 runs (12 atoms): 11 s (36 k-points) and 19 s (108 k-points) on 4 vCPUs (AMD EPYC).", "r²SCAN single point with band energies (12 atoms, 36 k-points, bands at 67 k-points): 10 s on 16 vCPUs (Intel Xeon).", "r²SCAN single point with band energies, 4 runs (12 atoms, 36 k-points): from 21 s (bands at 10 k-points) to 37 s (bands at 24 k-points) on 4 vCPUs (AMD EPYC), summing to 2.0 min.", "r²SCAN+SOC single point with band energies, 8 runs (12 atoms, 36 k-points): from 9 s (bands at 6 k-points) to 1.8 min (bands at 63 k-points) on 16 vCPUs, summing to 4.7 min.", "Gaussian-process model of a hybrid's correction to the bands, 3 runs: 2 s each on 4 vCPUs (AMD EPYC), summing to 6 s.", "HSE06+SOC single point with band energies, 3 runs (12 atoms, 8 k-points, light settings): from 70 s (bands at 9 k-points) to 5.8 min (bands at 12 k-points) on 32 vCPUs, summing to 11 min.", "r²SCAN+SOC single point with band energies, 5 runs (12 atoms, 36 k-points): from 57 s (bands at 72 k-points) to 86 s (bands at 73 k-points) on 16 vCPUs (Intel Xeon), summing to 6.0 min.", "BoltzTraP2, band interpolation and Boltzmann transport, 3 runs (12 atoms, 14 bands): from 18 s (623 irreducible k-points) to 29 s (420 irreducible k-points) on 4 vCPUs (AMD EPYC), summing to 75 s.", "BoltzTraP2, band interpolation and search for valleys (12 atoms, 14 bands, 267 irreducible k-points): 8 s on 4 vCPUs (AMD EPYC).", "Together these used 9.1 vCPU-hours."]}}